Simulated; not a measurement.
{"formula": "Zr4CoNiAs2", "space_group": "Pm", "property": "electric field gradients and quadrupole couplings", "method": {"name": "r²SCAN", "program": "our DFT code", "known_error": "In our tests on 74 crystals, none a known magnet or with a U, 83 quadrupole couplings lay typically 10% from the measured ones, but small ones can be far off, and in four salts with nearly degenerate d orbitals Fe's Mössbauer splittings were mostly 1.6 to 3 times too large."}, "notes": ["The gradients are for atoms at rest. Vzz is the tensor's principal value of largest size. A coupling is the size of eQVzz/h, for the isotope's tabulated quadrupole moment Q (Stone, IAEA, INDC(NDS)-0833, 2021). A site's number counts its element's sites in the structure's order.", "The gradient at Ni is less sure than the known error says. In our repeats of gradients over 0.3 × 10²¹ V/m² that passed our other checks, our DFT code's and VASP's sizes differed by over a quarter at 17 of 48 sites of Ni and 12 of 44 of Ir, against 4% of all others.", "The gradients are those of the magnetic state, whose order, uneven filling of the orbitals or slight distortion can give a site a gradient or an asymmetry that the structure's symmetry forbids. Where it makes a site's atoms differ, the largest is given. An NQR line leaves out the hyperfine field of that order, which would split it.", "The remaining notes are on the crystal's structure and ground state.", "r²SCAN puts the magnetic metals Cr, Fe and Co too low in energy beside many of their compounds, so one that has been made can seem unstable, most of all where that element is among its competing phases."], "caution": "Some of these results are doubtful; see the notes after them.", "values": {"sites": {"Zr1": {"Vzz_1e21_V_per_m2": -5.07, "asymmetry": 0.41, "isotope": "91Zr", "quadrupole_coupling_size_MHz": 21.6, "highest_NQR_line_MHz": 6.28}, "Zr2": {"Vzz_1e21_V_per_m2": -2.21, "asymmetry": 0.57, "isotope": "91Zr", "quadrupole_coupling_size_MHz": 9.4, "highest_NQR_line_MHz": 2.67}, "Zr3": {"Vzz_1e21_V_per_m2": 2.61, "asymmetry": 0.5, "isotope": "91Zr", "quadrupole_coupling_size_MHz": 11.1, "highest_NQR_line_MHz": 3.19}, "Zr4": {"Vzz_1e21_V_per_m2": -2.69, "asymmetry": 0.4, "isotope": "91Zr", "quadrupole_coupling_size_MHz": 11.5, "highest_NQR_line_MHz": 3.34}, "Co": {"Vzz_1e21_V_per_m2": -2.47, "asymmetry": 0.82, "isotope": "59Co", "quadrupole_coupling_size_MHz": 25.1, "highest_NQR_line_MHz": 5.0}, "Ni": {"Vzz_1e21_V_per_m2": -2.66, "asymmetry": 0.99, "isotope": "61Ni", "quadrupole_coupling_size_MHz": 10.4, "highest_NQR_line_MHz": 6.0}, "As1": {"Vzz_1e21_V_per_m2": 1.34, "asymmetry": 0.9, "Vzz_axis": "at 52° to its shortest bond (to Ni)", "isotope": "75As", "quadrupole_coupling_size_MHz": 10.1, "highest_NQR_line_MHz": 5.67}, "As2": {"Vzz_1e21_V_per_m2": 1.24, "asymmetry": 0.93, "Vzz_axis": "at 50° to its shortest bond (to Co)", "isotope": "75As", "quadrupole_coupling_size_MHz": 9.3, "highest_NQR_line_MHz": 5.27}}}, "structure": {"cell": {"a": 5.34, "b": 3.706, "c": 7.596, "beta": 109.72}, "sites": [["Zr", "1a", 0, 0, 0], ["Zr", "1a", 0.472, 0, 0.485], ["Zr", "1b", 0.0706, 0.5, 0.6487], ["Zr", "1b", 0.5412, 0.5, 0.1261], ["Co", "1a", 0.3995, 0, 0.8635], ["Ni", "1b", 0.1343, 0.5, 0.2728], ["As", "1a", 0.9063, 0, 0.3561], ["As", "1b", 0.6361, 0.5, 0.7747]], "relaxed_in": "r²SCAN", "starting_structure": "a calculated one from the Open Quantum Materials Database"}, "ground_state": {"method": "r²SCAN", "program": "our DFT code", "energy_above_hull_meV_per_atom": 7, "magnetic_order": "antiferromagnetic"}, "notes_on_the_results": {"notes": ["By Löwdin's projections, As1's p orbital along the axis of Vzz holds 1.32 electrons, and the two across it 1.32 each on average; As2's p orbital along the axis of Vzz holds 1.31 electrons, and the two across it 1.32 each on average. These counts move charge from anions to cations, so they compare only between sites with like neighbours, and to about 0.03 electron. In our tests an imbalance of under 0.2 electron followed the gradient poorly.", "At Zr1, Zr2, Zr3, Zr4, Co and Ni, a coarser mesh of k-points may change the gradient by up to a quarter, or by 0.04 × 10²¹ V/m² where it is small.", "Where the asymmetry is near 1, Vzz's sign and axis say little.", "The remaining notes are on the crystal's structure and ground state.", "Only some starts reach its moments, and DFT often gives such a metal moments that the real one lacks, so this one's may not be real."]}, "run_times": {"this_property": ["Our DFT code, r²SCAN single point with electric field gradients, 2 runs (16 atoms, spin-polarised): 4.5 min (384 k-points) and 7.8 min (700 k-points) on 16 vCPUs (AMD EPYC).", "Our DFT code, r²SCAN single point (16 atoms, 384 k-points, spin-polarised): 5.2 min on 16 vCPUs (AMD EPYC).", "Together these used 4.7 vCPU-hours."]}}